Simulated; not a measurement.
{"formula": "Cu2HgGeTeS3", "space_group": "Cm", "property": "surface energy and band edges", "of": {"face": "(0 0 1)", "terminations": ["half a plane of Cu, with 2 S at 1.11 Å beneath it as cut", "half a plane of Cu, with Te at 1.28 Å beneath it as cut"]}, "method": {"name": "r²SCAN on a slab", "program": "dft"}, "notes": ["The cut leaves half of one plane on each side, and a face that ends in a whole plane can have very different values.", "The cut breaks 9.3 Cu–S (2.29 to 2.32 Å) and 3.1 Cu–Te (2.58 Å) bonds per nm², for the two new faces together.", "The slab's two sides differ, so its energy and stress are their means, and any pair of numbers is in the order of the terminations.", "The slab is bare and stoichiometric. A learned potential (PET-OMat) chose its cut.", "The values leave out spin–orbit coupling.", "The remaining notes are on the crystal's structure and ground state.", "r²SCAN puts Cu's and Ag's filled d levels too high, so such a compound's gap is typically 0.6 to 1.1 eV too narrow, and can close."], "caution": "Some of these results are doubtful; see the notes after them.", "structure": {"cell": {"a": 8.054, "b": 8.013, "c": 6.686, "beta": 125.65}, "sites": [["Cu", "4b", 0, 0.223, 0], ["Hg", "2a", 0.4894, 0, 0.4715], ["Ge", "2a", 0.9614, 0, 0.4617], ["Te", "2a", 0.3535, 0, 0.764], ["S", "2a", 0.8818, 0, 0.7364], ["S", "4b", 0.3461, 0.2755, 0.2049]], "relaxed_in": "r²SCAN", "starting_structure": "a calculated one from the Open Quantum Materials Database", "slab": {"atoms": 32, "thickness_A": 21.7, "surface_cell": {"a": 5.68, "b": 5.68, "gamma": 90.3}}}, "values": {"mean_surface_energy_J_per_m2": null, "ionisation_energy_eV": null, "electron_affinity_eV": null}, "ground_state": {"method": "r²SCAN", "program": "dft", "energy_above_hull_meV_per_atom": 73, "magnetic_order": "none"}, "notes_on_the_results": {"notes": ["As cut, the slab seems to have an electric field inside, from a polar cut or from charge that passes between its sides, and it wasn't relaxed. Another termination of this face needn't have one. Such a field tilts a slab's levels, and makes its energy depend on its thickness. So its figures are unreliable, and none is given as a value."], "on_the_method": {"known_error": "None applies, since it gives no value."}}, "run_times": {"this_property": ["The learned potential PET-OMat, first guess at the structure, which DFT may not use (8 atoms): 9 s on 4 vCPUs (AMD EPYC).", "The learned potential PET-OMat, screening and relaxations of candidate slabs, 4 runs (at most 128 atoms): from 58 s (1 face) to 4.6 min (13 faces) on 16 vCPUs, summing to 7.7 min.", "r²SCAN single point, 28 runs: from 19 s (16 atoms, 105 k-points) to 5.2 min (80 atoms, 48 k-points, cell with vacuum) on 16 vCPUs (AMD EPYC), summing to 36 min.", "r²SCAN single point, 4 runs (8 atoms): from 22 s (225 k-points) to 33 s (175 k-points) on 4 vCPUs (AMD EPYC), summing to 1.8 min.", "r²SCAN relaxation in a fixed cell, 4 runs (12 k-points, cell with vacuum): from 77 s (48 atoms, 6 steps) to 4.2 min (80 atoms, 7 steps) on 16 vCPUs (AMD EPYC), summing to 8.9 min.", "r²SCAN single point with band energies, 2 runs (15 k-points, bands at 17 k-points, cell with vacuum): 2.3 min (64 atoms) and 4.2 min (80 atoms) on 16 vCPUs (AMD EPYC).", "r²SCAN single point with band energies, 2 runs (8 atoms, bands at 1 k-point): 12 s (80 k-points) and 12 s (5×5×5 k-mesh) on 4 vCPUs (AMD EPYC).", "HSE06 single point with band energies, 2 runs (8 atoms, 80 k-points): 27 s (bands at 2 k-points) and 53 s (bands at 5 k-points) on 16 vCPUs (AMD EPYC).", "HSE06 single point (8 atoms, 80 k-points): 52 s on 16 vCPUs (AMD EPYC).", "HSE06 single point, 2 runs (48 atoms, 6 k-points, cell with vacuum): 2.9 to 3.0 min each on 16 vCPUs (AMD EPYC).", "Together these used 18 vCPU-hours.", "These runs were for 7 cuts of its faces together."]}}